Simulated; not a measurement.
{"molecule": "MoO2MeCl", "what": "How chloro(methyl)dioxomolybdenum ionises, takes up an electron and breaks into ions, in the gas", "formula": "CH3ClMoO2", "ligands": {"Me": "methyl"}, "about": "Each species is calculated as one molecule in vacuum, in its lowest form found. Molecules are chosen to fill series, and some have never been made.", "series": ["The ions of MoO2ClX, in the gas", "The ions of MoOₙMeCl, in the gas", "Ions by the loss of O from MoO2ClX, in the gas", "Ions by the loss of X from MoO2ClX, in the gas", "Ions by the loss of Me from MoOₙMeCl, in the gas", "Ions by the loss of Cl from MoO2ClX, in the gas", "Ions by the loss of Cl from MoOₙMeCl, in the gas"], "method": {"program": "PySCF 2.15.1, with density fitting. Our own code converges most of its orbitals, by direct minimisation, moves the atoms, and does some of its sums in a faster order.", "structures": "Relaxed in ωB97X-D3(BJ) and def2-TZVP (def2-SVP on C and H past 12 atoms), with core potentials beyond Kr, and with diffuse s and p functions for an anion. Differences of its forces gave the harmonic vibrations. Hirshfeld's charges and spins rest on spherical, spin-restricted Hartree–Fock atoms in their ground configurations, with fractional fillings.", "search": "A neutral's shapes, conformers and spins were searched with the learned potential OrbMol-v2, and then with DFT. Each ion was relaxed in its likely spins, first in def2-SVP, from the neutral's structure, from forms that the potential proposed and, with up to 8 atoms, from stretched and bent ones. It's the lowest form that any start reached, even if its bonds changed. Other isomers weren't searched for, and may lie lower.", "energies": "Differences of single points on those structures, with all electrons and scalar relativity (X2C), in x2c-TZVPPall with diffuse s, p and d functions (on H, x2c-TZVPall with a diffuse s). Each electronic state is the lowest found in ωB97X-D3(BJ), and the other methods start from it. Open shells are unrestricted, and so is a singlet where that was found to lower it. The main method is ωB97M-V, whose VV10 term is added after convergence, and B2GP-PLYP is a double hybrid. Each species has the spin that is lowest in ωB97M-V, unless all three other functionals put another lower. PBE0, and r²SCAN more so, tend to spread a hole or an extra electron too widely, which makes such ions too stable. An anion counts only if it holds its electron, in ωB97M-V and at its own structure, since the energy of one that doesn't depends on the basis.", "CCSD(T)": "On BHandHLYP's determinant of the same state, in x2c-QZVPPall with diffuse s to f functions (on H, x2c-TZVPPall with diffuse s and p). The empty orbitals are cut to the natural ones with fillings over about 10⁻⁴, and MP2 adds the rest. The valence is correlated, with the outer core of groups 1 to 12 and the filled d shell of groups 13 and 14. It isn't extrapolated to a complete basis.", "shared_terms": "Every method's value includes the same spin–orbit shift, from two-component X2C with Boettger's screening, in a split-valence basis, with 30% exact and 70% non-collinear Slater exchange, whose spin part is scaled where a transition metal's spin would otherwise change. In tests that scaling itself lowered a state by up to 0.14 eV (2% of an ionisation energy), and which states had it isn't recorded. The shift can also miss much of a degenerate level's lowering, which matters most in small radicals of heavy metals. Adiabatic values and thresholds are for 0 K, with the same unscaled zero-point energies. Vertical ones have none. An affinity is positive where the anion lies below the neutral.", "neutrals_whose_search_was_refined_in_PBE0-D3(BJ)_in_dft": ["MoO2Cl", "CH3", "MoO2Me"]}, "checks_against_measurements": ["On 24 measured vertical ionisation energies of transition metals' compounds (d⁰ and d¹⁰ halides and oxides, metallocenes and two carbonyls), ωB97M-V is off by a mean of 0.22 eV (2.3%), which passes the limit of 5% that was set beforehand, as do its trends. It had no case like this one, so this counts as unchecked.", "On 23 measured adiabatic ionisation energies of transition metals' compounds (small oxides, carbonyls, Cp compounds and three monofluorides), ωB97M-V is off by a mean of 0.22 eV (2.9%), which passes the limit of 5% that was set beforehand, as do its trends. It had no case like this one, so this counts as unchecked.", "On 36 measured adiabatic electron affinities of transition metals' compounds (mostly oxides and carbonyls, with only two halides), ωB97M-V is off by a mean of 0.20 eV (9.8%), which passes the limit of 12% that was set beforehand, as do its trends. It had no case like this one, so this counts as unchecked.", "On 14 measured vertical detachment energies (two thirds of them of metal halides' closed-shell anions), ωB97M-V is off by a mean of 0.13 eV (2.7%), but that is too few to judge. It gave no value for 1 more. Its mean signed error is -2.0%, and its largest is 0.22 eV. Its differences between related molecules are 17% off, and 5 of the 5 that are clearly not zero have the right sign. The other methods' mean errors are PBE0-D3(BJ) 11.1% on 14, r²SCAN-D4 15.0% on 14, B2GP-PLYP-D3(BJ) 5.4% on 14, CCSD(T) 1.2% on 14.", "On 16 measured thresholds of dissociative ionisation (of halomethanes, three hydrides and three carbonyls), ωB97M-V is off by a mean of 0.25 eV (2.1%), which passes the limit of 3% that was set beforehand, as do its trends. It had no case like this one, so this counts as unchecked.", "Vertical affinities and the other thresholds have no check of their own."], "check_of_the_search": "120 of these molecules, of up to 25 atoms, were drawn at random and calculated again from other starts, with twice the search. Of 63 main-group ones, 59 kept their ionisation energies and adiabatic affinity within 0.05 eV (about 0.5% of an ionisation energy), and in 1 a value changed by over 0.2 eV or only one search found the ion. Of 57 with a transition metal, 54 kept their ionisation energies and adiabatic affinity within 0.05 eV (about 0.5% of an ionisation energy), and in none a value changed by over 0.2 eV or only one search found the ion.", "check_in_a_second_code": "Psi4 1.11 repeated ωB97M-V's single points for 56 small molecules drawn at random, from its own first guess and with no search for the electronic state. Of 99 adiabatic ionisation energies and affinities, 88 agree within 0.02 eV (about 0.2% of an ionisation energy, or 1% of an affinity), and 9 differ by over 0.1 eV. In 8 of those Psi4's total energies are the higher, as they would be if it stopped in a higher state. The median difference is 0.3 meV. ", "doubts": ["Some of these results are doubtful; see the notes after them."], "ionisation": {"vertical_ionisation_energy": {"eV": {"ωB97M-V": 11.48, "PBE0-D3(BJ)": 11.27, "r²SCAN-D4": 11.06, "B2GP-PLYP-D3(BJ)": 11.86, "CCSD(T)": 11.37}, "agreement": "They agree on its sign, and span 0.80 eV (7% of ωB97M-V's).", "of_which_eV": {"spin–orbit": 0.0}}, "adiabatic_ionisation_energy": {"the_ion_is": "rearranged", "eV": {"ωB97M-V": 9.28, "PBE0-D3(BJ)": 9.28, "r²SCAN-D4": 9.44, "B2GP-PLYP-D3(BJ)": 9.55, "CCSD(T)": 9.52}, "agreement": "They agree on its sign, and span 0.27 eV (3% of ωB97M-V's).", "of_which_eV": {"zero-point": 0.08, "spin–orbit": 0.0}}, "the_ion's_relaxation_from_the_neutral's_structure_in_ωB97M-V_eV": -2.28, "the_orbital_that_is_emptied_in_ωB97M-V": {"percent_on": {"C 2p": 54, "O 2p": 27, "Mo 4d": 8}, "rms_radius_Å": 1.7, "without_that_electron_it_is_a": "doublet"}, "notes": ["MoO2MeCl⁺ has 1 new O–C contact at a bonding distance (1.45 Å).", "A spectrum is unlikely to show the adiabatic value, since that form is so unlike the neutral, and a barrier may lie between them.", "In the search's def2-SVP, the lowest form with the neutral's bonds is a doublet 1.7 eV higher, which may not be a minimum."]}, "attachment": {"vertical_electron_affinity": {"eV": {"ωB97M-V": 1.65, "PBE0-D3(BJ)": 1.52, "r²SCAN-D4": 1.28, "B2GP-PLYP-D3(BJ)": 1.22, "CCSD(T)": 1.39}, "agreement": "They agree on its sign, and span 0.43 eV (26% of ωB97M-V's).", "of_which_eV": {"spin–orbit": 0.0}}, "adiabatic_electron_affinity": {"eV": {"ωB97M-V": 2.29, "PBE0-D3(BJ)": 2.12, "r²SCAN-D4": 1.97, "B2GP-PLYP-D3(BJ)": 1.93, "CCSD(T)": 2.11}, "agreement": "They agree on its sign, and span 0.36 eV (16% of ωB97M-V's).", "of_which_eV": {"zero-point": 0.04, "spin–orbit": 0.0}}, "anion's_vertical_detachment_energy": {"eV": {"ωB97M-V": 2.77, "PBE0-D3(BJ)": 2.61, "r²SCAN-D4": 2.35, "B2GP-PLYP-D3(BJ)": 2.27, "CCSD(T)": 2.46}, "agreement": "They agree on its sign, and span 0.50 eV (18% of ωB97M-V's).", "of_which_eV": {"spin–orbit": 0.0}}, "the_ion's_relaxation_from_the_neutral's_structure_in_ωB97M-V_eV": -0.6, "the_extra_electron's_orbital_in_the_relaxed_anion_in_ωB97M-V": {"percent_on": {"Mo 4d": 65, "O 2p": 17, "Cl 3p": 8, "beyond the free atoms' filled and partly filled shells": 5}, "rms_radius_Å": 1.6, "without_that_electron_it_is_a": "singlet"}}, "breaking": {"a_threshold_is": "The least energy that an electron has to bring, for two parts at rest in their lowest forms. An ion can appear later than that, since no barrier or rate of breaking is calculated, and attachment happens only at the molecule's resonances, which aren't calculated either. A negative threshold means that the step gives out energy. To break a bond into neutrals or an ion pair, an electron usually has to excite the molecule first, which can take several eV more than the energy given. Only the breaks that are listed were calculated, and another, such as one within a ligand or the loss of H2 or HX, may need less.", "breaks": [{"parts": [{"species": "Mo(O)MeCl", "name": "chloro(methyl)oxomolybdenum", "spins": {"Mo(O)MeCl": "triplet", "Mo(O)MeCl⁺": "doublet", "Mo(O)MeCl⁻": "doublet"}, "in_ωB97M-V_eV": {"adiabatic ionisation energy": 8.47, "adiabatic electron affinity": 1.64}}, {"species": "O", "name": "oxygen atom", "spins": {"O": "triplet", "O⁺": "quartet", "O⁻": "doublet"}, "in_ωB97M-V_eV": {"adiabatic ionisation energy": 13.79, "adiabatic electron affinity": 1.47}}], "thresholds": [{"bond dissociation energy at 0 K": "MoO2MeCl → Mo(O)MeCl + O", "eV": {"ωB97M-V": 6.16, "PBE0-D3(BJ)": 6.2, "r²SCAN-D4": 6.71, "B2GP-PLYP-D3(BJ)": 6.73, "CCSD(T)": 6.53}, "agreement": "They agree on its sign, and span 0.57 eV (9% of ωB97M-V's).", "of_which_eV": {"zero-point": -0.13, "spin–orbit": 0.0}}, {"dissociative ionisation": "e⁻ + MoO2MeCl → Mo(O)MeCl⁺ + O + 2 e⁻", "eV": {"ωB97M-V": 14.63, "PBE0-D3(BJ)": 14.59, "r²SCAN-D4": 14.91, "B2GP-PLYP-D3(BJ)": 14.95, "CCSD(T)": 14.92}, "agreement": "They agree on its sign, and span 0.36 eV (2% of ωB97M-V's).", "of_which_eV": {"zero-point": -0.12, "spin–orbit": 0.0}, "dissociation_energy_of_MoO2MeCl⁺_into_these_in_ωB97M-V_eV": 5.35}, {"dissociative ionisation": "e⁻ + MoO2MeCl → Mo(O)MeCl + O⁺ + 2 e⁻", "eV": {"ωB97M-V": 19.94, "PBE0-D3(BJ)": 20.03, "r²SCAN-D4": 20.39, "B2GP-PLYP-D3(BJ)": 20.38, "CCSD(T)": 20.03}, "agreement": "They agree on its sign, and span 0.45 eV (2% of ωB97M-V's).", "of_which_eV": {"zero-point": -0.13, "spin–orbit": 0.0}, "dissociation_energy_of_MoO2MeCl⁺_into_these_in_ωB97M-V_eV": 10.66}, {"dissociative attachment": "e⁻ + MoO2MeCl → Mo(O)MeCl⁻ + O", "eV": {"ωB97M-V": 4.51, "PBE0-D3(BJ)": 4.79, "r²SCAN-D4": 5.33, "B2GP-PLYP-D3(BJ)": 5.18, "CCSD(T)": 4.9}, "agreement": "They agree on its sign, and span 0.82 eV (18% of ωB97M-V's).", "of_which_eV": {"zero-point": -0.16, "spin–orbit": -0.01}, "dissociation_energy_of_MoO2MeCl⁻_into_these_in_ωB97M-V_eV": 6.8}, {"dissociative attachment": "e⁻ + MoO2MeCl → Mo(O)MeCl + O⁻", "eV": {"ωB97M-V": 4.69, "PBE0-D3(BJ)": 4.84, "r²SCAN-D4": 5.22, "B2GP-PLYP-D3(BJ)": 5.35, "CCSD(T)": 5.14}, "agreement": "They agree on its sign, and span 0.66 eV (14% of ωB97M-V's).", "of_which_eV": {"zero-point": -0.13, "spin–orbit": 0.0}, "dissociation_energy_of_MoO2MeCl⁻_into_these_in_ωB97M-V_eV": 6.97}, {"ion pair": "e⁻ + MoO2MeCl → Mo(O)MeCl⁺ + O⁻ + e⁻", "eV": {"ωB97M-V": 13.16, "PBE0-D3(BJ)": 13.22, "r²SCAN-D4": 13.42, "B2GP-PLYP-D3(BJ)": 13.57, "CCSD(T)": 13.53}, "agreement": "They agree on its sign, and span 0.41 eV (3% of ωB97M-V's).", "of_which_eV": {"zero-point": -0.12, "spin–orbit": 0.0}}]}, {"parts": [{"species": "MoO2Cl", "name": "chlorodioxomolybdenum", "spins": {"MoO2Cl": "doublet", "MoO2Cl⁺": "singlet", "MoO2Cl⁻": "triplet"}, "in_ωB97M-V_eV": {"adiabatic ionisation energy": 9.43, "adiabatic electron affinity": 2.57}}, {"species": "CH3", "name": "methyl radical", "spins": {"CH3": "doublet", "CH3⁺": "singlet", "CH3⁻": "singlet"}, "in_ωB97M-V_eV": {"adiabatic ionisation energy": 9.74, "adiabatic electron affinity": 0.05}}], "thresholds": [{"bond dissociation energy at 0 K": "MoO2MeCl → MoO2Cl + CH3", "eV": {"ωB97M-V": 2.92, "PBE0-D3(BJ)": 2.95, "r²SCAN-D4": 2.9, "B2GP-PLYP-D3(BJ)": 3.04, "CCSD(T)": 2.97}, "agreement": "They agree on its sign, and span 0.14 eV (5% of ωB97M-V's).", "of_which_eV": {"zero-point": -0.19, "spin–orbit": 0.0}}, {"dissociative ionisation": "e⁻ + MoO2MeCl → MoO2Cl⁺ + CH3 + 2 e⁻", "eV": {"ωB97M-V": 12.36, "PBE0-D3(BJ)": 12.3, "r²SCAN-D4": 12.13, "B2GP-PLYP-D3(BJ)": 12.11, "CCSD(T)": 12.26}, "agreement": "They agree on its sign, and span 0.25 eV (2% of ωB97M-V's).", "of_which_eV": {"zero-point": -0.16, "spin–orbit": 0.0}, "dissociation_energy_of_MoO2MeCl⁺_into_these_in_ωB97M-V_eV": 3.08}, {"dissociative ionisation": "e⁻ + MoO2MeCl → MoO2Cl + CH3⁺ + 2 e⁻", "eV": {"ωB97M-V": 12.66, "PBE0-D3(BJ)": 12.94, "r²SCAN-D4": 13.06, "B2GP-PLYP-D3(BJ)": 12.82, "CCSD(T)": 12.78}, "agreement": "They agree on its sign, and span 0.40 eV (3% of ωB97M-V's).", "of_which_eV": {"zero-point": -0.14, "spin–orbit": 0.0}, "dissociation_energy_of_MoO2MeCl⁺_into_these_in_ωB97M-V_eV": 3.38}, {"dissociative attachment": "e⁻ + MoO2MeCl → MoO2Cl⁻ + CH3", "eV": {"ωB97M-V": 0.35, "PBE0-D3(BJ)": 0.47, "r²SCAN-D4": 0.58, "B2GP-PLYP-D3(BJ)": 0.76, "CCSD(T)": 0.57}, "agreement": "They agree on its sign, and span 0.41 eV (117% of ωB97M-V's).", "of_which_eV": {"zero-point": -0.21, "spin–orbit": 0.0}, "dissociation_energy_of_MoO2MeCl⁻_into_these_in_ωB97M-V_eV": 2.64}, {"dissociative attachment": "e⁻ + MoO2MeCl → MoO2Cl + CH3⁻", "eV": {"ωB97M-V": 2.87, "PBE0-D3(BJ)": 3.02, "r²SCAN-D4": 3.03, "B2GP-PLYP-D3(BJ)": 3.09, "CCSD(T)": 2.92}, "agreement": "They agree on its sign, and span 0.22 eV (8% of ωB97M-V's).", "of_which_eV": {"zero-point": -0.22, "spin–orbit": 0.0}, "dissociation_energy_of_MoO2MeCl⁻_into_these_in_ωB97M-V_eV": 5.15}, {"ion pair": "e⁻ + MoO2MeCl → MoO2Cl⁻ + CH3⁺ + e⁻", "eV": {"ωB97M-V": 10.09, "PBE0-D3(BJ)": 10.47, "r²SCAN-D4": 10.73, "B2GP-PLYP-D3(BJ)": 10.54, "CCSD(T)": 10.37}, "agreement": "They agree on its sign, and span 0.64 eV (6% of ωB97M-V's).", "of_which_eV": {"zero-point": -0.17, "spin–orbit": 0.0}}]}, {"parts": [{"species": "MoO2Me", "name": "methyldioxomolybdenum", "spins": {"MoO2Me": "doublet", "MoO2Me⁺": "singlet", "MoO2Me⁻": "triplet"}, "in_ωB97M-V_eV": {"adiabatic ionisation energy": 8.64, "adiabatic electron affinity": 1.99}}, {"species": "Cl", "name": "chlorine atom", "spins": {"Cl": "doublet", "Cl⁺": "triplet", "Cl⁻": "singlet"}, "in_ωB97M-V_eV": {"adiabatic ionisation energy": 12.99, "adiabatic electron affinity": 3.59}}], "thresholds": [{"bond dissociation energy at 0 K": "MoO2MeCl → MoO2Me + Cl", "eV": {"ωB97M-V": 4.46, "PBE0-D3(BJ)": 4.51, "r²SCAN-D4": 4.64, "B2GP-PLYP-D3(BJ)": 4.65, "CCSD(T)": 4.55}, "agreement": "They agree on its sign, and span 0.19 eV (4% of ωB97M-V's).", "of_which_eV": {"zero-point": -0.08, "spin–orbit": -0.04}}, {"dissociative ionisation": "e⁻ + MoO2MeCl → MoO2Me⁺ + Cl + 2 e⁻", "eV": {"ωB97M-V": 13.1, "PBE0-D3(BJ)": 13.09, "r²SCAN-D4": 13.15, "B2GP-PLYP-D3(BJ)": 12.95, "CCSD(T)": 13.02}, "agreement": "They agree on its sign, and span 0.20 eV (2% of ωB97M-V's).", "of_which_eV": {"zero-point": -0.05, "spin–orbit": -0.04}, "dissociation_energy_of_MoO2MeCl⁺_into_these_in_ωB97M-V_eV": 3.82}, {"dissociative ionisation": "e⁻ + MoO2MeCl → MoO2Me + Cl⁺ + 2 e⁻", "eV": {"ωB97M-V": 17.44, "PBE0-D3(BJ)": 17.48, "r²SCAN-D4": 17.66, "B2GP-PLYP-D3(BJ)": 17.54, "CCSD(T)": 17.45}, "agreement": "They agree on its sign, and span 0.22 eV (1% of ωB97M-V's).", "of_which_eV": {"zero-point": -0.08, "spin–orbit": -0.02}, "dissociation_energy_of_MoO2MeCl⁺_into_these_in_ωB97M-V_eV": 8.17}, {"dissociative attachment": "e⁻ + MoO2MeCl → MoO2Me⁻ + Cl", "eV": {"ωB97M-V": 2.47, "PBE0-D3(BJ)": 2.63, "r²SCAN-D4": 2.91, "B2GP-PLYP-D3(BJ)": 2.95, "CCSD(T)": 2.67}, "agreement": "They agree on its sign, and span 0.48 eV (19% of ωB97M-V's).", "of_which_eV": {"zero-point": -0.12, "spin–orbit": -0.04}, "dissociation_energy_of_MoO2MeCl⁻_into_these_in_ωB97M-V_eV": 4.76}, {"dissociative attachment": "e⁻ + MoO2MeCl → MoO2Me + Cl⁻", "eV": {"ωB97M-V": 0.87, "PBE0-D3(BJ)": 0.99, "r²SCAN-D4": 1.07, "B2GP-PLYP-D3(BJ)": 1.14, "CCSD(T)": 1.02}, "agreement": "They agree on its sign, and span 0.27 eV (31% of ωB97M-V's).", "of_which_eV": {"zero-point": -0.08, "spin–orbit": 0.0}, "dissociation_energy_of_MoO2MeCl⁻_into_these_in_ωB97M-V_eV": 3.16}, {"ion pair": "e⁻ + MoO2MeCl → MoO2Me⁺ + Cl⁻ + e⁻", "eV": {"ωB97M-V": 9.51, "PBE0-D3(BJ)": 9.57, "r²SCAN-D4": 9.58, "B2GP-PLYP-D3(BJ)": 9.44, "CCSD(T)": 9.49}, "agreement": "They agree on its sign, and span 0.14 eV (1% of ωB97M-V's).", "of_which_eV": {"zero-point": -0.05, "spin–orbit": 0.0}}]}], "notes": ["In ωB97M-V the lowest dissociative ionisation here is e⁻ + MoO2MeCl → MoO2Cl⁺ + CH3 + 2 e⁻, at 12.36 eV. It's the lowest in the other methods too.", "In ωB97M-V the lowest dissociative attachment here is e⁻ + MoO2MeCl → MoO2Cl⁻ + CH3, at 0.35 eV. It's the lowest in the other methods too."]}, "structures": [{"species": "MoO2MeCl", "spin": "singlet", "starts_relaxed": {"by the learned potential": 16, "by DFT": 5}, "in_ωB97X-D3(BJ)": {"parts": [{"part": "Mo", "count": 1, "Hirshfeld_charge_e": 0.9}, {"part": "O", "count": 2, "distances_Å": {"Mo–O": 1.664}, "Hirshfeld_charge_e": -0.32}, {"part": "Me", "count": 1, "distances_Å": {"Mo–C": 2.091}, "Hirshfeld_charge_e": -0.08}, {"part": "Cl", "count": 1, "distances_Å": {"Mo–Cl": 2.254}, "Hirshfeld_charge_e": -0.17}], "angles_degrees": {"C–Mo–Cl": [109], "C–Mo–O": [106], "Cl–Mo–O": [113], "O–Mo–O": [109]}, "zero_point_energy_eV": 1.196, "harmonic_wavenumbers_cm⁻¹": "131 136 181 218 241 348 458 577 651 699 1065 1101 1237 1429 1438 3058 3152 3166", "atoms_Å": "Mo 0.000 0.000 0.000; O -0.415 -1.538 -0.480; O -0.466 1.068 -1.187; C -1.206 0.421 1.656; H -1.008 1.447 1.979; H -0.949 -0.280 2.455; H -2.263 0.315 1.406; Cl 2.169 0.200 0.579"}}, {"species": "MoO2MeCl⁺", "spin": "doublet", "⟨S²⟩_in_ωB97M-V": 0.75, "starts_relaxed": {"by the learned potential": 22, "by DFT": 11}, "in_ωB97X-D3(BJ)": {"parts": [{"part": "Mo", "count": 1, "Hirshfeld_charge_e": 1.08, "Hirshfeld_spin": 0.93}, {"part": "O", "count": 1, "distances_Å": {"Mo–O": 1.629}, "Hirshfeld_charge_e": -0.2, "Hirshfeld_spin": 0.0}, {"part": "O", "count": 1, "distances_Å": {"Mo–O": 1.769}, "Hirshfeld_charge_e": -0.2, "Hirshfeld_spin": 0.03}, {"part": "Me", "count": 1, "distances_Å": {"Mo–C": 3.132}, "Hirshfeld_charge_e": 0.32, "Hirshfeld_spin": 0.01}, {"part": "Cl", "count": 1, "distances_Å": {"Mo–Cl": 2.187}, "Hirshfeld_charge_e": -0.01, "Hirshfeld_spin": 0.03}], "angles_degrees": {"C–Mo–Cl": [120], "C–Mo–O": [12, 101], "Cl–Mo–O": [113, 117], "O–Mo–O": [112]}, "zero_point_energy_eV": 1.273, "harmonic_wavenumbers_cm⁻¹": "51 63 86 179 241 302 492 621 1095 1152 1159 1169 1474 1478 1483 3091 3201 3204", "atoms_Å": "Mo 0.000 0.000 0.000; O 0.687 0.197 -1.464; O -0.421 1.547 0.749; C -0.247 2.966 0.976; H 0.145 3.417 0.065; H 0.436 3.081 1.816; H -1.233 3.358 1.221; Cl 1.042 -1.467 1.243"}}, {"species": "MoO2MeCl⁻", "spin": "doublet", "⟨S²⟩_in_ωB97M-V": 0.75, "starts_relaxed": {"by the learned potential": 22, "by DFT": 9}, "in_ωB97X-D3(BJ)": {"parts": [{"part": "Mo", "count": 1, "Hirshfeld_charge_e": 0.64, "Hirshfeld_spin": 0.81}, {"part": "O", "count": 2, "distances_Å": {"Mo–O": 1.711}, "Hirshfeld_charge_e": -0.49, "Hirshfeld_spin": 0.03}, {"part": "Me", "count": 1, "distances_Å": {"Mo–C": 2.145}, "Hirshfeld_charge_e": -0.28, "Hirshfeld_spin": 0.05}, {"part": "Cl", "count": 1, "distances_Å": {"Mo–Cl": 2.381}, "Hirshfeld_charge_e": -0.38, "Hirshfeld_spin": 0.08}], "angles_degrees": {"C–Mo–Cl": [92], "C–Mo–O": [106], "Cl–Mo–O": [114], "O–Mo–O": [119]}, "zero_point_energy_eV": 1.159, "harmonic_wavenumbers_cm⁻¹": "122 132 150 190 197 288 378 545 660 692 950 1005 1205 1451 1458 3033 3112 3120", "atoms_Å": "Mo 0.000 0.000 0.000; O -0.232 -1.656 -0.364; O -0.332 1.176 -1.198; C -1.309 0.439 1.641; H -1.132 1.467 1.975; H -1.075 -0.231 2.475; H -2.366 0.327 1.380; Cl 1.934 0.455 1.312"}}], "notes_on_the_results": {"doubts": ["ωB97M-V is 0.45 eV from CCSD(T) for e⁻ + MoO2MeCl → Mo(O)MeCl + O⁻ (and over 0.35 eV for 3 more thresholds), so the main value is unsure.", "CCSD(T) is unsure, since its triples move it by 0.86 eV for e⁻ + MoO2MeCl → Mo(O)MeCl + O⁺ + 2 e⁻ (and over 0.6 eV for 3 more thresholds).", "The singlet of MoO2Cl⁻ lies too close to its triplet to be sure of its spin.", "The singlet of MoO2Me⁻ lies too close to its triplet to be sure of its spin.", "In the reference determinant of B2GP-PLYP-D3(BJ), MoO2MeCl⁺ at the neutral's structure is a mixture of spins (⟨S²⟩ is 1.04, against 0.75 for a pure doublet), which makes B2GP-PLYP-D3(BJ) less sure."]}, "run_times": ["search over shapes, conformers and spins, with the learned potential OrbMol-v2, 2 runs (7 to 8 atoms): 13 to 36 s each on 4 vCPUs (AMD EPYC).", "ωB97X-D3(BJ) relaxations of a neutral species, with its vibrations, and its single points in four functionals and with spin–orbit coupling, and its ions at that structure, its Hartree–Fock orbitals and its dipole in small fields, in PySCF, 7 runs (1 to 8 atoms): 20 to 1,037 s each on 4 vCPUs (AMD EPYC, Intel Xeon).", "CCSD(T) in a quadruple-zeta basis, in PySCF, 24 runs (4 to 8 atoms): 62 to 1,850 s each on 16 vCPUs (AMD EPYC, Intel Xeon).", "search over the ions' shapes, conformers and spins, with the learned potential OrbMol-v2, 5 runs (4 to 8 atoms): 24 to 42 s each on 4 vCPUs (AMD EPYC, Intel Xeon).", "ωB97X-D3(BJ) relaxations of a cation, with its vibrations, and its single points in four functionals and with spin–orbit coupling, in PySCF, 7 runs (1 to 8 atoms): 7 to 901 s each on 4 vCPUs (AMD EPYC, Intel Xeon).", "ωB97X-D3(BJ) relaxations of an anion, with its vibrations, and its single points in four functionals and with spin–orbit coupling, in PySCF, 7 runs (1 to 8 atoms): 10 to 2,138 s each on 4 vCPUs (AMD EPYC, Intel Xeon).", "CCSD(T) in a quadruple-zeta basis, in PySCF, 9 runs (1 to 4 atoms): 5 to 14 s each on 4 vCPUs (AMD EPYC)."]}